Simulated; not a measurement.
{"formula": "LaAgZnAl", "space_group": "F-43m", "property": "optical response and colour of a metal", "method": {"name": "r²SCAN", "program": "dft", "known_error": "In our tests on 21 metals, its reflectance near 633 nm missed the measured one by 4 percentage points in the median, but by 19 to 28 in copper, TiN and AuAl₂, and in an earlier test by 38 in VN."}, "notes": ["The spectrum is that of independent particles, without local fields or spin–orbit coupling. The free electrons' damping isn't calculated, but taken as 0.1 eV. The transitions between bands are smeared by 0.1 eV, and their lifetimes, which would smooth peaks and dips, are left out.", "A reflectance is a flat surface's at normal incidence, and the colour is that of its mirror reflection in daylight. They and ε are means over polarisations. The film is free-standing and has that mean ε, and the sunlight is AM1.5G. The sphere is far smaller than the wavelength, and a value for a range is a mean over photon energy. The dip is the lowest clear local minimum from 390 to 750 nm, and its place is only rough.", "r²SCAN puts the filled d bands of Ag too high, so any transitions from them begin too low, in a true metal by some tenths of an eV. r²SCAN misplaces the f levels of La, so the transitions from or to them are unreliable.", "The lowest plasmon is taken as the first energy at which ε₁ rises through zero with an ε₂ under 2, or under 5 if that zero is sharp. The strongest peak of energy loss can lie far higher. Over 8 eV ε₁ often grazes zero, so the plasmon can be many eV wide, and another zero could have counted. Its energy hasn't been tested against measurement."], "structure": {"cell": {"a": 6.976}, "sites": [["La", "4a", 0, 0, 0], ["Ag", "4c", 0.25, 0.25, 0.25], ["Zn", "4d", 0.75, 0.75, 0.75], ["Al", "4b", 0.5, 0.5, 0.5]], "relaxed_in": "r²SCAN", "starting_structure": "a calculated one from the Alexandria database"}, "values": {"unscreened_plasma_energy_of_free_electrons_eV": 5.41, "lowest_plasmon_eV": 12.76, "interband_onset_eV": 0.43, "reflectance_percent": {"450 nm": 51, "550 nm": 59, "633 nm": 69, "650 nm": 69}, "permittivity_at_633_nm": {"ε1": -14, "ε2": 21}, "dip_in_reflectance": {"wavelength_nm": 420, "reflectance_percent": 48}, "interband_ε2": {"0.5 eV": 1.8, "0.75 eV": 6.2, "1 eV": 11, "1.25 eV": 34, "1.5 eV": 44, "2 eV": 19, "3 eV": 12, "5 eV": 6.3}, "plasmonic_quality_−ε1/ε2_at_633_nm": 0.65, "colour_CIELAB": {"L*": 82, "a*": 3, "b*": 9, "C*": 10}, "sunlight_absorbed_by_an_opaque_piece_percent": 38, "daylight_through_a_10_nm_film_percent": 27, "absorption_of_a_small_sphere_in_water_um2_per_um3": {"400 to 700 nm": 19, "700 to 1350 nm": 3.7}, "mean_interband_ε2_from_800_to_2500_nm": 20}, "ground_state": {"method": "r²SCAN", "program": "dft", "energy_above_hull_meV_per_atom": 124, "magnetic_order": "none"}, "notes_on_the_results": {"notes": ["The mean ε₁ first rises through zero at 0.91 eV, but with an ε₂ of 12 that is too damped to count as a plasmon. The lowest zero that is sharp, or has little loss, is the plasmon at 12.76 eV.", "Up to 8 eV, the mean ε₂ of the transitions between bands has a local peak of 45 at 1.4 eV. It first reaches 1 at 0.43 eV. A clear window, in which it stays under 1 just above the plasmon, is looked for only where the plasmon lies under 5 eV.", "The absorption of a small sphere of it in water has no strong, clear peak between 0.5 and 5 eV, but rises to 79 μm² per μm³ by 5 eV. The sphere's plasmon needs ε₁ near −3.5 and a small ε₂."]}, "run_times": {"this_property": ["r²SCAN single point with independent-particle optics (4 atoms, 9×9×9 k-mesh, 60 bands, k·p interpolation between the k-points): 41 s on 4 vCPUs (Intel Xeon)."]}}